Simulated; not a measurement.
{"formula": "Cd3ZnSe4", "space_group": "P-43m", "property": "refractive index and optical absorption", "method": {"name": "r²SCAN+rVV10 by independent particles, moved to HSE06's gap, without excitons, local fields, phonons or spin–orbit coupling", "program": "dft", "known_error": "In our tests on 54 crystals with direct gaps over 1.2 eV, it missed the refractive index measured below the gap by 3% on average, while Abbe numbers were about a quarter too high, and absorption near the edge was often only half the measured."}, "notes": ["The onsets share the error of HSE06's gap. In our tests on 150 semiconductors to which it gave 1 to 4 eV, HSE06 missed the measured gap by 0.3 eV on average, and was up to about 1 eV too narrow in ionic ones.", "The remaining notes are on the crystal's structure and ground state.", "The gap in r²SCAN+rVV10 is typically 20 to 30% too narrow, by our tests."], "caution": "Some of these results are doubtful; see the notes after them.", "structure": {"cell": {"a": 5.984}, "sites": [["Cd", "3c", 0, 0.5, 0.5], ["Zn", "1a", 0, 0, 0], ["Se", "4e", 0.2375, 0.2375, 0.2375]], "relaxed_in": "r²SCAN+rVV10", "starting_structure": "a calculated one from the Materials Project"}, "values": {"refractive_index_at_long_wavelengths": 2.49, "electronic_permittivity": 6.2, "refractive_index_at_589_nm": 2.72, "abbe_number": null, "onset_of_direct_absorption_at_1_per_μm_eV": 1.72, "onset_above_band_gap_eV": 0.02, "onset_of_direct_absorption_at_10_per_μm_eV": 3.02, "direct_absorption_at_589_nm_per_μm": 4.8, "efficiency_of_an_ideal_solar_cell_0.5_μm_thick_by_direct_absorption_percent": 27.7}, "ground_state": {"method": "r²SCAN+rVV10", "program": "dft", "energy_above_hull_meV_per_atom": 9, "magnetic_order": "none"}, "notes_on_the_results": {"notes": ["Every transition is moved up by 0.53 eV, which makes the least direct gap 1.70 eV, as in HSE06. That is also its band gap.", "The transition across r²SCAN+rVV10's least direct gap, at Γ, is allowed: its Kane energy 2|p|²/m is 11 eV, as a mean over polarisations. That is summed over the 3 transitions within about 0.03 eV of the lowest.", "Up to 9 eV, the mean ε₂, smoothed, has peaks of 12 at 6.1 eV and 7.9 at 7.7 eV.", "Light of 589 nm lies above the direct gap, so the index there is the real part of a complex one, which we haven't tested and which can change fast with the wavelength. The index doesn't rise from 656 nm to 486, where it is 2.75 and 2.72, so it has no Abbe number.", "Sunlight (AM1.5G) offers 22.6 mA/cm² above the band gap of 1.70 eV, of which a film 500 nm thick on a mirror, with no reflection at its front, absorbs 21.6. With only the radiative loss of a perfect absorber with that gap, a film's efficiency would be 27.7%.", "Spin–orbit coupling, which is left out, narrows the least direct gap by 0.14 eV, and may move the onsets by as much."]}, "run_times": {"this_property": ["HSE06 single point (8 atoms, 5×5×5 k-mesh): 18 s on 16 vCPUs (AMD EPYC).", "r²SCAN+rVV10 single point with independent-particle optics, 2 runs (8 atoms, 5×5×5 k-mesh): 11 s (1 k-point for the optics, 13 empty bands) and 68 s (39 empty bands) on 4 vCPUs (AMD EPYC).", "Together these used 10 vCPU-minutes."]}}